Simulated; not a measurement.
{"formula": "Cs2PaUSe4", "space_group": "P2/m", "property": "band gap", "method": {"name": "HSE06, without phonons or spin–orbit coupling", "program": "dft", "known_error": "In our tests HSE06 left no gap in two magnets that are measured to have one of about 1 eV or more."}, "notes": ["The calculation keeps the crystal's symmetry, so it could miss a gap that needs orbitals or charges to order, or atoms to pair.", "The remaining notes are on the crystal's structure and ground state.", "Few compounds of Pa have been made, so a missing competing phase is likelier than usual.", "A partly filled 5f shell has several states in r²SCAN, and a calculation can end in one that is up to 0.1 eV per atom above the lowest, with another gap and another ranking of the magnetic orders.", "The ground state's moments on protactinium and uranium are the spins alone, without the orbital moments that spin–orbit coupling brings. The real moments on protactinium and uranium, and their order, may be quite different, or they may vanish.", "r²SCAN puts the filled 5f levels of protactinium and uranium too high and the empty ones too low, which can close a gap.", "r²SCAN+rVV10 can give a metal moments that are too large, or that the real one lacks, and can choose the wrong order."], "caution": "Some of these results are doubtful; see the notes after them.", "structure": {"cell": {"a": 7.347, "b": 4.203, "c": 8.805, "beta": 105.8}, "sites": [["Cs", "1a", 0, 0, 0], ["Cs", "1e", 0.5, 0.5, 0], ["Pa", "1f", 0, 0.5, 0.5], ["U", "1g", 0.5, 0, 0.5], ["Se", "2m", 0.2291, 0, 0.6939], ["Se", "2n", 0.2644, 0.5, 0.3061]], "relaxed_in": "r²SCAN+rVV10", "starting_structure": "a calculated one from the Alexandria database"}, "values": {"band_gap_eV": 0.0}, "ground_state": {"method": "r²SCAN+rVV10", "program": "dft", "energy_above_hull_meV_per_atom": 4, "band_gap_eV": 0.0, "band_gap_with_spin_orbit_eV": 0.0, "magnetic_order": "antiferromagnetic", "kind_of_order_is_decided_in_this_method": false}, "notes_on_the_results": {"notes": ["HSE06's state is the lower of two that were found with the d or f orbitals filled differently, by 19 meV per atom.", "The remaining notes are on the crystal's structure and ground state.", "The magnetic order is undecided, since the lowest states are too close to rank with confidence."]}, "run_times": {"this_property": ["HSE06 single point with band energies, 2 runs (16 atoms, 32 k-points, bands at 7 k-points, spin-polarised): 21 to 50 min each on 32 vCPUs (Intel Xeon).", "PBEsol+U single point, with its SCF unconverged (16 atoms, 6 k-points, spin-polarised): 1.7 min on 4 vCPUs (Intel Xeon).", "PBEsol+U single point, 3 runs (16 atoms, 6 k-points, spin-polarised): 34 s to 9.1 min each on 4 vCPUs (Intel Xeon), summing to 11 min.", "PBEsol+U search for the lowest filling of the orbitals (16 atoms, 6 k-points, spin-polarised, light settings): 6.4 min on 4 vCPUs (Intel Xeon).", "HSE06 single point with band energies, with its SCF unconverged, 4 runs (16 atoms, 32 k-points, bands at 7 k-points, spin-polarised): 5.5 to 9.2 min each on 32 vCPUs (Intel Xeon), summing to 29 min.", "Together these used 54 vCPU-hours."]}}